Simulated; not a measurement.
{"formula": "YNi2Zn", "space_group": "P6_3/mmc", "property": "optical response and colour of a metal", "method": {"name": "r²SCAN", "program": "dft", "known_error": "In our tests on 21 metals, its reflectance near 633 nm missed the measured one by 4 percentage points in the median, but by 19 to 28 in copper, TiN and AuAl₂, and in an earlier test by 38 in VN."}, "notes": ["The spectrum is that of independent particles, without local fields or spin–orbit coupling. The free electrons' damping isn't calculated, but taken as 0.1 eV. The transitions between bands are smeared by 0.1 eV, and their lifetimes, which would smooth peaks and dips, are left out.", "A reflectance is a flat surface's at normal incidence, and the colour is that of its mirror reflection in daylight. They and ε are means over polarisations. The film is free-standing and has that mean ε, and the sunlight is AM1.5G. The sphere is far smaller than the wavelength, and a value for a range is a mean over photon energy.", "The lowest plasmon is taken as the first energy at which ε₁ rises through zero with an ε₂ under 2, or under 5 if that zero is sharp. The strongest peak of energy loss can lie far higher. Over 8 eV ε₁ often grazes zero, so the plasmon can be many eV wide, and another zero could have counted. Its energy hasn't been tested against measurement."], "structure": {"cell": {"a": 4.105, "c": 8.859}, "sites": [["Y", "2c", "1/3", "2/3", 0.25], ["Ni", "4f", "1/3", "2/3", 0.5583], ["Zn", "2a", 0, 0, 0]], "relaxed_in": "r²SCAN", "starting_structure": "a calculated one from the Alexandria database"}, "values": {"unscreened_plasma_energy_of_free_electrons_eV": 4.47, "least_unscreened_plasma_energy_over_polarisations_eV": 3.78, "polarisation_of_plasmon_and_onset": "across c", "lowest_plasmon_eV": 13.16, "interband_onset_eV": null, "reflectance_percent": {"450 nm": 53, "550 nm": 59, "633 nm": 58, "650 nm": 59}, "permittivity_at_633_nm": {"ε1": -3.1, "ε2": 18}, "interband_ε2": {"0.5 eV": 107, "0.75 eV": 48, "1 eV": 24, "1.25 eV": 19, "1.5 eV": 18, "2 eV": 18, "3 eV": 9.9, "5 eV": 5.1}, "plasmonic_quality_−ε1/ε2_at_633_nm": 0.18, "colour_CIELAB": {"L*": 81, "a*": -3, "b*": 4, "C*": 5}, "sunlight_absorbed_by_an_opaque_piece_percent": 37, "daylight_through_a_10_nm_film_percent": 25, "width_of_hyperbolic_range_eV": 0.0, "absorption_of_a_small_sphere_in_water_um2_per_um3": {"400 to 700 nm": 21, "700 to 1350 nm": 5.4}, "mean_interband_ε2_from_800_to_2500_nm": 35}, "ground_state": {"method": "r²SCAN", "program": "dft", "energy_above_hull_meV_per_atom": 36, "magnetic_order": "none"}, "notes_on_the_results": {"notes": ["The free electrons' plasma energy is 4.47 eV (4.8 across c and 3.8 along c). The plasmon is given for light polarised across c, where the crystal conducts best. That polarisation's ε₁ first rises through zero at 7.57 eV, but with an ε₂ of 2.7 that is too damped to count as a plasmon. With such a loss a zero counts only if its width is under a fifth of its energy, and this one's width is 2.19 eV. The lowest zero that is sharp, or has little loss, is the plasmon at 13.16 eV. By axis, the lowest plasmons are: none under 8 eV (a zero at 7.57 eV is too damped) across c and 4.67 eV (a zero at 0.99 eV is too damped) along c.", "Up to 8 eV, the mean ε₂ of the transitions between bands has a local peak of 5.3 at 6.1 eV. For light polarised across c, the ε₂ of the transitions between bands is already over 1 at 0.3 eV, the lowest energy that is looked at, so no onset is given. A clear window, in which it stays under 1 just above the plasmon, is looked for only where the plasmon lies under 5 eV.", "At 633 nm, by axis, ε is −6.6 + 13i across c and 3.8 + 26i along c. Depending on the polarisation, it reflects 59% across c and 56% along c, a contrast of 3 points.", "The absorption of a small sphere of it in water has no strong, clear peak between 0.5 and 5 eV, but rises to 98 μm² per μm³ by 5 eV. The sphere's plasmon needs ε₁ near −3.5 and a small ε₂.", "From 1.00 eV to 2.04 eV, ε₁ is negative for one polarisation and positive for another, and that is the widest of several such stretches. But to count as hyperbolic it has to be larger in size than ε₂ in both, and no such range is 0.05 eV wide. Within that stretch it comes nearest at 1.44 eV, where ε is −16 + 18i across c and 9.1 + 21i along c."]}, "run_times": {"this_property": ["r²SCAN single point with independent-particle optics (8 atoms, 605 k-points, 131 bands, k·p interpolation between the k-points): 43 s on 4 vCPUs (AMD EPYC)."]}}